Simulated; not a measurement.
{"formula": "InGeO3", "space_group": "P-31m", "property": "infrared spectrum", "method": {"name": "r²SCAN, from the harmonic vibrations at Γ and the Born charges", "program": "dft", "known_error": "In our tests of r²SCAN on 200 measured infrared and Raman lines of 41 crystals, half of the frequencies were within 1.6% and nine in ten within 7%, soft ones worst, but no intensity was compared with a measurement."}, "notes": ["By symmetry, the optical modes are 3A1g + 5Eg, seen in Raman spectra alone; 3A2u + 4Eu, seen in infrared spectra alone; and A1u + 2A2g, seen in neither.", "Only a few kinds of bond are examined in naming a mode's motion, so it may also stretch others.", "The lines are at their harmonic, transverse frequencies. Stability away from Γ wasn't calculated. Intensities are areas, averaged over directions and for a mole of the formula as it's written. A relative one has the largest as 100, and is null where symmetry forbids the line. Brackets give the direction of the field that is absorbed. Only the main shares of the kinetic energy are given.", "The remaining notes are on the crystal's structure and ground state.", "The gap of an oxide of Zn, Cd, In or tetravalent Sn in r²SCAN is often half the real one."], "values": {"infrared_active_lines": 7, "strongest_line_cm-1": 631, "its_intensity_km_per_mol": 1597, "total_intensity_km_per_mol": 3503, "highest_polar_longitudinal_frequency_cm-1": 761, "lines": [{"frequency_cm-1": 82, "symmetry": "A2g", "relative_intensity": null, "raman_active": false, "kinetic_energy": "In 94%"}, {"frequency_cm-1": 164, "symmetry": "Eg", "relative_intensity": null, "raman_active": true, "kinetic_energy": "Ge 53%, O 46%", "motion": "shifts GeO₃ groups"}, {"frequency_cm-1": 192, "symmetry": "Eg", "relative_intensity": null, "raman_active": true, "kinetic_energy": "In 73%, O 16%"}, {"frequency_cm-1": 196, "symmetry": "A2u (∥ c)", "relative_intensity": 11, "raman_active": false, "kinetic_energy": "Ge 63%, O 23%", "motion": "bends GeO₃ groups"}, {"frequency_cm-1": 223, "symmetry": "Eu (⊥ c)", "relative_intensity": 14, "raman_active": false, "kinetic_energy": "In 46%, Ge 32%, O 22%"}, {"frequency_cm-1": 297, "symmetry": "Eu (⊥ c)", "relative_intensity": 4, "raman_active": false, "kinetic_energy": "O 80%, Ge 18%", "motion": "turns GeO₃ groups"}, {"frequency_cm-1": 298, "symmetry": "A2u (∥ c)", "relative_intensity": 19, "raman_active": false, "kinetic_energy": "O 60%, In 36%"}, {"frequency_cm-1": 306, "symmetry": "Eg", "relative_intensity": null, "raman_active": true, "kinetic_energy": "O 64%, In 23%"}, {"frequency_cm-1": 318, "symmetry": "A1g", "relative_intensity": null, "raman_active": true, "kinetic_energy": "Ge 79%, O 21%", "motion": "shifts GeO₃ groups"}, {"frequency_cm-1": 406, "symmetry": "A2g", "relative_intensity": null, "raman_active": false, "kinetic_energy": "O 94%", "motion": "turns GeO₃ groups"}, {"frequency_cm-1": 412, "symmetry": "A1g", "relative_intensity": null, "raman_active": true, "kinetic_energy": "O 84%, Ge 16%", "motion": "bends GeO₃ groups"}, {"frequency_cm-1": 431, "symmetry": "Eg", "relative_intensity": null, "raman_active": true, "kinetic_energy": "O 84%", "motion": "bends GeO₃ groups"}, {"frequency_cm-1": 448, "symmetry": "Eu (⊥ c)", "relative_intensity": 32, "raman_active": false, "kinetic_energy": "O 94%", "motion": "bends GeO₃ groups"}, {"frequency_cm-1": 465, "symmetry": "A1u", "relative_intensity": null, "raman_active": false, "kinetic_energy": "O 100%", "motion": "turns GeO₃ groups"}, {"frequency_cm-1": 631, "symmetry": "Eu (⊥ c)", "relative_intensity": 100, "raman_active": false, "kinetic_energy": "O 84%, Ge 16%", "motion": "stretches Ge–O antisymmetrically"}, {"frequency_cm-1": 659, "symmetry": "A2u (∥ c)", "relative_intensity": 39, "raman_active": false, "kinetic_energy": "O 96%", "motion": "stretches Ge–O symmetrically"}, {"frequency_cm-1": 678, "symmetry": "Eg", "relative_intensity": null, "raman_active": true, "kinetic_energy": "O 90%", "motion": "stretches Ge–O antisymmetrically"}, {"frequency_cm-1": 772, "symmetry": "A1g", "relative_intensity": null, "raman_active": true, "kinetic_energy": "O 94%", "motion": "stretches Ge–O symmetrically"}]}, "structure": {"cell": {"a": 5.316, "c": 5.959}, "sites": [["In", "2c", "1/3", "2/3", 0], ["Ge", "2e", 0, 0, 0.2967], ["O", "6k", 0.317, 0, 0.1973]], "relaxed_in": "r²SCAN", "starting_structure": "a calculated one from the Alexandria database"}, "ground_state": {"method": "r²SCAN", "program": "dft", "energy_above_hull_meV_per_atom": 82, "magnetic_order": "none"}, "notes_on_the_results": {"notes": ["The Born charges, as means over directions and each element's atoms, are 3.37 for In, 2.94 for Ge and −2.10 for O. A line's dipole needn't follow from the mean Born charges, since their principal values run from −3.35 to −1.30 for O."]}, "run_times": {"this_property": ["r²SCAN DFPT Γ-point phonons, permittivity and Born charges with their ground state (10 atoms, 5×5×5 k-mesh, further k-points of its own for the field's response): 1.7 min on 4 vCPUs (Intel Xeon 6975P-C)."]}}